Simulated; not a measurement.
{"formula": "La2HfPt3Ge4", "space_group": "P-4m2", "property": "orbital make-up of the electronic states", "method": {"name": "r²SCAN, with Löwdin's projections of the states", "program": "our DFT code", "known_error": "In our tests on 61 crystals, our DFT code and VASP agreed within 0.05 eV on a centre and 1 point on a share nine times in ten, but another choice of orbitals often changes a share by 10 to 60% of itself, and typically moves a centre by 0.1 eV, or by 0.3 for an early metal's d and 0.7 for a metal's p."}, "notes": ["Our DFT code projects the states on free atoms' orbitals, made orthogonal by Löwdin's method, and our own script averages over energy, so counts and shares are approximate.", "A shell's centre is the mean energy of the middle 80% of its filled states, over all its element's atoms, and its marks are the means around their 10% and 90% points. Its count includes its share of the bonds, so a formally empty shell has one too.", "Energies are from the Fermi level, and states are counted down to −12 eV, or −17 for La 5d, Hf 5d, Ge 4s and Ge 4p. A shell may have gaps between its marks, so its centre is a mean and needn't be a level. Weight in a distant band can pull a mark far out, and the centre too.", "Densities of states are of both spins, and are converged to about 5%, except beside narrow peaks and in dips. Those at the Fermi level are averaged over about 0.1 eV, so beside a steep edge they take in its tail.", "The rest of the states lies in shells that aren't named, such as most elements' outer s, or in no orbital, as between the atoms. Most metals' empty p shells aren't projected on, so their neighbours' counts and shares take in part of that weight.", "The d shell of La is wide enough to take in part of the neighbours' states, so its weight in the filled states and at the Fermi level can be too high.", "The f shell of La is empty in the free atom, so its count is mixed in from other states, and its weight in the filled states and at the Fermi level depends much on the projection.", "These states are calculated without spin–orbit coupling, which would split Hf 5d and Pt 5d."], "values": {"filled_shells": {"La 5d": {"electrons_per_atom": 2.1, "centre_eV": -2.76, "lower_mark_eV": -7.9, "upper_mark_eV": -0.5}, "La 4f": {"electrons_per_atom": 0.2, "centre_eV": -1.79, "lower_mark_eV": -5.3, "upper_mark_eV": -0.2}, "Hf 5d": {"electrons_per_atom": 3.0, "centre_eV": -2.3, "lower_mark_eV": -6.7, "upper_mark_eV": -0.4}, "Pt 5d": {"electrons_per_atom": 8.9, "centre_eV": -3.85, "lower_mark_eV": -5.6, "upper_mark_eV": -1.9}, "Ge 4s": {"electrons_per_atom": 1.4, "centre_eV": -8.95, "lower_mark_eV": -10.9, "upper_mark_eV": -3.0}, "Ge 4p": {"electrons_per_atom": 2.9, "centre_eV": -3.34, "lower_mark_eV": -6.3, "upper_mark_eV": -0.8}}, "states_at_the_fermi_level_per_eV_per_atom": 0.38, "mean_states_per_eV_per_atom_in_ranges_from_the_fermi_level": {"−1.5 to 0 eV": 0.53, "−0.3 to 0 eV": 0.45, "0 to 0.3 eV": 0.27, "0 to 1.5 eV": 0.43}, "shares_at_the_fermi_level_percent": {"Ge 4p": 25, "Hf 5d": 22, "La 5d": 22, "Pt 5d": 18, "La 4f": 4, "Ge 4s": 3, "the rest": 6}, "states_at_the_fermi_level_per_eV_per_atom_of_its_element": {"La 5d": 0.41, "La 4f": 0.078, "Hf 5d": 0.83, "Pt 5d": 0.23, "Ge 4s": 0.03, "Ge 4p": 0.24}}, "structure": {"cell": {"a": 4.319, "c": 10.851}, "sites": [["La", "2g", 0, 0.5, 0.2653], ["Hf", "1a", 0, 0, 0], ["Pt", "1b", 0.5, 0.5, 0], ["Pt", "2g", 0, 0.5, 0.618], ["Ge", "1c", 0.5, 0.5, 0.5], ["Ge", "1d", 0, 0, 0.5], ["Ge", "2g", 0, 0.5, 0.8519]], "relaxed_in": "r²SCAN", "starting_structure": "a calculated one from the Alexandria database"}, "ground_state": {"method": "r²SCAN", "program": "our DFT code", "energy_above_hull_meV_per_atom": 71, "magnetic_order": "none"}, "notes_on_the_results": {"notes": ["Within 1.5 eV of the Fermi level the density of states, per eV and atom and averaged over about 0.1 eV, is highest (0.82) at +0.80 eV. It stays above half of that from +0.63 to +1.33 eV. Within 1.5 eV of the Fermi level it is lowest (0.20) at +0.50 eV."]}, "run_times": {"this_property": ["Our DFT code, r²SCAN single point with density of states (10 atoms, 256 k-points, 1,350-point k-mesh for the density of states): 55 s on 16 vCPUs (Intel Xeon)."]}}